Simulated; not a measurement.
{"material": "amorphous Be₀.₈La₀.₂O₀.₆₇N₀.₂₉ on 4H-SiC", "family": "amorphous insulators on GaN and silicon carbide", "design": {"channel": "4H-SiC", "host": "Be", "guest": "La", "share": 0.2, "nitrogen": 0.3}, "what": "one periodic stack of amorphous Be₀.₈La₀.₂O₀.₆₇N₀.₂₉ and 4H-SiC(0001), with two interfaces", "formula": "Be52La13C120H24N21O52Si120", "method": "Quenched from the melt with the learned potential PET-MAD, and partly relaxed in r²SCAN with the channel's inner planes held. The barriers use this stack's line-up, HSE06 edges for the channel, and dielectric-dependent PBE0 edges for the vibrating glass. The channel is two mirrored halves, whose backs are capped with hydrogen and face each other across a gap.", "check_against_measurements": {"summary": "Barriers for holes were compared with 18 photoemission values from three groups, mostly of simple oxides on GaN. A change of insulator within one group's values was 0.63 eV off, against 1.03 eV for predicting no change, but among the metal oxides alone it was hardly better than predicting no change. Barriers for electrons failed the same check (1.6 eV off, no better than no change), and oxynitrides, the interface's own dipole and the other properties are unchecked.", "properties": {"barrier for holes": {"bar": "missed, with an error in a change of 0.63 eV, where 0.5 was allowed and predicting no change gives 1.03", "least_change_taken_as_resolved": "0.65 eV"}}, "failed": {"barrier for electrons": "an error in a change of 1.63 eV, against a bar of 0.50 and 1.60 for predicting no change"}}, "known_limit": "Against 12 measured cases on GaN and SiC, ten of this method's conduction edges were within about 0.8 eV, as often high as low. MgO's was about 3 eV too low, and that of an oxide of Al and Ti 1.5 eV too high. So a change in the barrier for electrons between insulators was no better than predicting none.", "caveats": ["By our own rule, a cell is partly crystallised if its cations' strongest Bragg peak is over half a perfect crystal's. Glassy ones have 0.15 to 0.4 of it, and some lie between.", "The hybrid's gaps of these glasses can miss those of real films by about 2 eV either way. Silica's is 9.9 eV against a measured 8.9 (Afanas'ev and Stesmans, 2000), and MgO's barriers on GaN are 2.3 eV for holes and 0.1 for electrons, against a measured 1.2 and 2.8 (Supardan and colleagues, 2019)."], "quench_ps": 13.8, "partly_crystallised": false, "strongest_bragg_peak_of_the_cations": 0.2, "barriers_ev": {"electrons": 0.841, "holes": 1.161}, "r2scan_gap_at_one_k_point_ev": 2.582, "largest_force_left_ev_angstrom": 0.019, "structure_from_learned_potential": {"lattice_angstrom": [[9.228, 5.328, 0.0], [-9.228, 5.328, 0.0], [0.0, 0.0, 45.007]], "sites_fractional": [["Si", 0.9932, 0.4985, 0.6077], ["Si", 0.1605, 0.8282, 0.6087], ["Si", 0.006, 0.0, 0.612], ["Si", 0.1713, 0.3369, 0.609], ["Si", 0.3281, 0.6644, 0.6097], ["Si", 0.3339, 0.1718, 0.6083], ["Si", 0.5004, 0.5037, 0.6067], ["Si", 0.6634, 0.8301, 0.6098], ["Si", 0.4991, 0.9956, 0.61], ["Si", 0.6622, 0.3347, 0.609], ["Si", 0.8274, 0.6665, 0.6095], ["Si", 0.8338, 0.1695, 0.6094], ["C", 0.1625, 0.6641, 0.5946], ["C", 0.3314, 0.9997, 0.5968], ["C", 0.1657, 0.1678, 0.5951], ["C", 0.3326, 0.5019, 0.5944], ["C", 0.4969, 0.8305, 0.5951], ["C", 0.4992, 0.3347, 0.5939], ["C", 0.6656, 0.6687, 0.5935], ["C", 0.8347, 0.0005, 0.5976], ["C", 0.6643, 0.1666, 0.5961], ["C", 0.8291, 0.4995, 0.5945], ["C", 0.9972, 0.8327, 0.5955], ["C", 0.0017, 0.3347, 0.5953], ["Si", 0.1659, 0.6662, 0.5528], ["Si", 0.333, 0.9998, 0.5536], ["Si", 0.166, 0.1666, 0.5532], ["Si", 0.3331, 0.5005, 0.5527], ["Si", 0.4995, 0.8325, 0.5533], ["Si", 0.5001, 0.3336, 0.5524], ["Si", 0.6667, 0.6674, 0.5525], ["Si", 0.8338, 0.9998, 0.5541], ["Si", 0.6661, 0.1665, 0.5534], ["Si", 0.8324, 0.5001, 0.5528], ["Si", 0.9992, 0.8334, 0.5534], ["Si", 0.0005, 0.3335, 0.553], ["C", 0.1667, 0.5, 0.5391], ["C", 0.3333, 0.8333, 0.5391], ["C", 0.1667, 1.0, 0.5391], ["C", 0.3333, 0.3333, 0.5391], ["C", 0.5, 0.6667, 0.5391], ["C", 0.5, 0.1667, 0.5391], ["C", 0.6667, 0.5, 0.5391], ["C", 0.8333, 0.8333, 0.5391], ["C", 0.6667, 1.0, 0.5391], ["C", 0.8333, 0.3333, 0.5391], ["C", 0.0, 0.6667, 0.5391], ["C", 0.0, 0.1667, 0.5391], ["Si", 0.1667, 0.5, 0.497], ["Si", 0.3333, 0.8333, 0.497], ["Si", 0.1667, 1.0, 0.497], ["Si", 0.3333, 0.3333, 0.497], ["Si", 0.5, 0.6667, 0.497], ["Si", 0.5, 0.1667, 0.497], ["Si", 0.6667, 0.5, 0.497], ["Si", 0.8333, 0.8333, 0.497], ["Si", 0.6667, 1.0, 0.497], ["Si", 0.8333, 0.3333, 0.497], ["Si", 0.0, 0.6667, 0.497], ["Si", 0.0, 0.1667, 0.497], ["C", 0.1667, 0.6667, 0.483], ["C", 0.3333, 0.0, 0.483], ["C", 0.1667, 0.1667, 0.483], ["C", 0.3333, 0.5, 0.483], ["C", 0.5, 0.8333, 0.483], ["C", 0.5, 0.3333, 0.483], ["C", 0.6667, 0.6667, 0.483], ["C", 0.8333, 0.0, 0.483], ["C", 0.6667, 0.1667, 0.483], ["C", 0.8333, 0.5, 0.483], ["C", 0.0, 0.8333, 0.483], ["C", 0.0, 0.3333, 0.483], ["Si", 0.1667, 0.6667, 0.441], ["Si", 0.3333, 0.0, 0.441], ["Si", 0.1667, 0.1667, 0.441], ["Si", 0.3333, 0.5, 0.441], ["Si", 0.5, 0.8333, 0.441], ["Si", 0.5, 0.3333, 0.441], ["Si", 0.6667, 0.6667, 0.441], ["Si", 0.8333, 0.0, 0.441], ["Si", 0.6667, 0.1667, 0.441], ["Si", 0.8333, 0.5, 0.441], ["Si", 0.0, 0.8333, 0.441], ["Si", 0.0, 0.3333, 0.441], ["C", 1.0, 0.5, 0.4272], ["C", 0.1667, 0.8333, 0.4272], ["C", 0.0, 0.0, 0.4272], ["C", 0.1667, 0.3333, 0.4272], ["C", 0.3333, 0.6667, 0.4272], ["C", 0.3333, 0.1667, 0.4272], ["C", 0.5, 0.5, 0.4272], ["C", 0.6667, 0.8333, 0.4272], ["C", 0.5, 1.0, 0.4272], ["C", 0.6667, 0.3333, 0.4272], ["C", 0.8333, 0.6667, 0.4272], ["C", 0.8333, 0.1667, 0.4272], ["Si", 1.0, 0.5, 0.3851], ["Si", 0.1667, 0.8333, 0.3851], ["Si", 0.0, 0.0, 0.3851], ["Si", 0.1667, 0.3333, 0.3851], ["Si", 0.3333, 0.6667, 0.3851], ["Si", 0.3333, 0.1667, 0.3851], ["Si", 0.5, 0.5, 0.3851], ["Si", 0.6667, 0.8333, 0.3851], ["Si", 0.5, 1.0, 0.3851], ["Si", 0.6667, 0.3333, 0.3851], ["Si", 0.8333, 0.6667, 0.3851], ["Si", 0.8333, 0.1667, 0.3851], ["C", 0.1667, 0.6667, 0.3711], ["C", 0.3333, 0.0, 0.3711], ["C", 0.1667, 0.1667, 0.3711], ["C", 0.3333, 0.5, 0.3711], ["C", 0.5, 0.8333, 0.3711], ["C", 0.5, 0.3333, 0.3711], ["C", 0.6667, 0.6667, 0.3711], ["C", 0.8333, 0.0, 0.3711], ["C", 0.6667, 0.1667, 0.3711], ["C", 0.8333, 0.5, 0.3711], ["C", 0.0, 0.8333, 0.3711], ["C", 0.0, 0.3333, 0.3711], ["H", 0.1667, 0.6667, 0.3473], ["H", 0.3333, 0.0, 0.3473], ["H", 0.1667, 0.1667, 0.3473], ["H", 0.3333, 0.5, 0.3473], ["H", 0.5, 0.8333, 0.3473], ["H", 0.5, 0.3333, 0.3473], ["H", 0.6667, 0.6667, 0.3473], ["H", 0.8333, 0.0, 0.3473], ["H", 0.6667, 0.1667, 0.3473], ["H", 0.8333, 0.5, 0.3473], ["H", 0.0, 0.8333, 0.3473], ["H", 0.0, 0.3333, 0.3473], ["Si", 0.0026, 0.4967, 0.9998], ["Si", 0.1653, 0.8355, 0.998], ["Si", 1.0, 0.0009, 0.0011], ["Si", 0.1655, 0.3302, 0.0019], ["Si", 0.3309, 0.6694, 0.999], ["Si", 0.3303, 0.166, 0.0014], ["Si", 0.499, 0.5026, 0.9982], ["Si", 0.6705, 0.8403, 0.9974], ["Si", 0.4952, 0.0005, 0.0015], ["Si", 0.6705, 0.3366, 0.9972], ["Si", 0.8328, 0.6632, 0.0004], ["Si", 0.8345, 0.1682, 0.0036], ["C", 0.1643, 0.6684, 0.0128], ["C", 0.3292, 0.9994, 0.0148], ["C", 0.1665, 0.1662, 0.0155], ["C", 0.3321, 0.5012, 0.0132], ["C", 0.5006, 0.8345, 0.0132], ["C", 0.5014, 0.335, 0.0121], ["C", 0.6667, 0.6694, 0.0124], ["C", 0.8342, 0.0011, 0.0146], ["C", 0.6653, 0.1681, 0.0138], ["C", 0.8352, 0.4982, 0.0137], ["C", 0.9986, 0.8326, 0.0133], ["C", 0.0015, 0.3338, 0.0156], ["Si", 0.1661, 0.6673, 0.0554], ["Si", 0.332, 0.9994, 0.0563], ["Si", 0.1667, 0.1665, 0.0568], ["Si", 0.3336, 0.5006, 0.0556], ["Si", 0.5003, 0.8333, 0.0555], ["Si", 0.5009, 0.334, 0.0552], ["Si", 0.6663, 0.6673, 0.0551], ["Si", 0.833, 0.9994, 0.0563], ["Si", 0.666, 0.1673, 0.056], ["Si", 0.8336, 0.4994, 0.0557], ["Si", 0.0001, 0.833, 0.0557], ["Si", 0.0005, 0.3339, 0.0569], ["C", 0.1667, 0.5, 0.0698], ["C", 0.3333, 0.8333, 0.0698], ["C", 0.1667, 1.0, 0.0698], ["C", 0.3333, 0.3333, 0.0698], ["C", 0.5, 0.6667, 0.0698], ["C", 0.5, 0.1667, 0.0698], ["C", 0.6667, 0.5, 0.0698], ["C", 0.8333, 0.8333, 0.0698], ["C", 0.6667, 1.0, 0.0698], ["C", 0.8333, 0.3333, 0.0698], ["C", 0.0, 0.6667, 0.0698], ["C", 0.0, 0.1667, 0.0698], ["Si", 0.1667, 0.5, 0.1119], ["Si", 0.3333, 0.8333, 0.1119], ["Si", 0.1667, 1.0, 0.1119], ["Si", 0.3333, 0.3333, 0.1119], ["Si", 0.5, 0.6667, 0.1119], ["Si", 0.5, 0.1667, 0.1119], ["Si", 0.6667, 0.5, 0.1119], ["Si", 0.8333, 0.8333, 0.1119], ["Si", 0.6667, 1.0, 0.1119], ["Si", 0.8333, 0.3333, 0.1119], ["Si", 0.0, 0.6667, 0.1119], ["Si", 0.0, 0.1667, 0.1119], ["C", 0.1667, 0.6667, 0.1259], ["C", 0.3333, 0.0, 0.1259], ["C", 0.1667, 0.1667, 0.1259], ["C", 0.3333, 0.5, 0.1259], ["C", 0.5, 0.8333, 0.1259], ["C", 0.5, 0.3333, 0.1259], ["C", 0.6667, 0.6667, 0.1259], ["C", 0.8333, 0.0, 0.1259], ["C", 0.6667, 0.1667, 0.1259], ["C", 0.8333, 0.5, 0.1259], ["C", 0.0, 0.8333, 0.1259], ["C", 0.0, 0.3333, 0.1259], ["Si", 0.1667, 0.6667, 0.1678], ["Si", 0.3333, 0.0, 0.1678], ["Si", 0.1667, 0.1667, 0.1678], ["Si", 0.3333, 0.5, 0.1678], ["Si", 0.5, 0.8333, 0.1678], ["Si", 0.5, 0.3333, 0.1678], ["Si", 0.6667, 0.6667, 0.1678], ["Si", 0.8333, 0.0, 0.1678], ["Si", 0.6667, 0.1667, 0.1678], ["Si", 0.8333, 0.5, 0.1678], ["Si", 0.0, 0.8333, 0.1678], ["Si", 0.0, 0.3333, 0.1678], ["C", 1.0, 0.5, 0.1817], ["C", 0.1667, 0.8333, 0.1817], ["C", 0.0, 0.0, 0.1817], ["C", 0.1667, 0.3333, 0.1817], ["C", 0.3333, 0.6667, 0.1817], ["C", 0.3333, 0.1667, 0.1817], ["C", 0.5, 0.5, 0.1817], ["C", 0.6667, 0.8333, 0.1817], ["C", 0.5, 1.0, 0.1817], ["C", 0.6667, 0.3333, 0.1817], ["C", 0.8333, 0.6667, 0.1817], ["C", 0.8333, 0.1667, 0.1817], ["Si", 1.0, 0.5, 0.2238], ["Si", 0.1667, 0.8333, 0.2238], ["Si", 0.0, 0.0, 0.2238], ["Si", 0.1667, 0.3333, 0.2238], ["Si", 0.3333, 0.6667, 0.2238], ["Si", 0.3333, 0.1667, 0.2238], ["Si", 0.5, 0.5, 0.2238], ["Si", 0.6667, 0.8333, 0.2238], ["Si", 0.5, 1.0, 0.2238], ["Si", 0.6667, 0.3333, 0.2238], ["Si", 0.8333, 0.6667, 0.2238], ["Si", 0.8333, 0.1667, 0.2238], ["C", 0.1667, 0.6667, 0.2378], ["C", 0.3333, 0.0, 0.2378], ["C", 0.1667, 0.1667, 0.2378], ["C", 0.3333, 0.5, 0.2378], ["C", 0.5, 0.8333, 0.2378], ["C", 0.5, 0.3333, 0.2378], ["C", 0.6667, 0.6667, 0.2378], ["C", 0.8333, 0.0, 0.2378], ["C", 0.6667, 0.1667, 0.2378], ["C", 0.8333, 0.5, 0.2378], ["C", 0.0, 0.8333, 0.2378], ["C", 0.0, 0.3333, 0.2378], ["H", 0.1667, 0.6667, 0.2616], ["H", 0.3333, 0.0, 0.2616], ["H", 0.1667, 0.1667, 0.2616], ["H", 0.3333, 0.5, 0.2616], ["H", 0.5, 0.8333, 0.2616], ["H", 0.5, 0.3333, 0.2616], ["H", 0.6667, 0.6667, 0.2616], ["H", 0.8333, 0.0, 0.2616], ["H", 0.6667, 0.1667, 0.2616], ["H", 0.8333, 0.5, 0.2616], ["H", 0.0, 0.8333, 0.2616], ["H", 0.0, 0.3333, 0.2616], ["Be", 0.9543, 0.3413, 0.6607], ["O", 0.1759, 0.1851, 0.6953], ["La", 0.1768, 0.8035, 0.8988], ["O", 0.6534, 0.8069, 0.646], ["N", 0.2827, 0.002, 0.783], ["O", 0.8126, 0.7882, 0.7467], ["Be", 0.4912, 0.5997, 0.7654], ["Be", 0.3332, 0.2722, 0.7094], ["O", 0.8297, 0.5303, 0.6926], ["Be", 0.598, 0.4378, 0.8574], ["O", 0.5631, 0.2331, 0.7736], ["O", 0.011, 0.0127, 0.9647], ["N", 0.4547, 0.8485, 0.6981], ["O", 0.6891, 0.8024, 0.8875], ["La", 0.552, 0.0902, 0.8731], ["Be", 0.6373, 0.6438, 0.8808], ["O", 0.9694, 0.4868, 0.6451], ["O", 0.2999, 0.5276, 0.7025], ["O", 0.3271, 0.4786, 0.7675], ["O", 0.6136, 0.0168, 0.7497], ["Be", 0.7371, 0.4147, 0.7184], ["O", 0.3789, 0.2289, 0.8168], ["Be", 0.7931, 0.5354, 0.8924], ["Be", 0.9845, 0.6515, 0.7053], ["Be", 0.0081, 0.3112, 0.9521], ["La", 0.6865, 0.0808, 0.6894], ["Be", 0.3167, 0.0054, 0.9508], ["O", 0.5272, 0.5445, 0.8566], ["N", 0.0408, 0.9081, 0.8872], ["O", 0.8431, 0.1948, 0.6455], ["La", 0.1325, 0.9391, 0.8244], ["N", 0.7994, 0.6461, 0.6465], ["O", 0.1781, 0.858, 0.9614], ["La", 0.8695, 0.8226, 0.9283], ["O", 0.2457, 0.7444, 0.8003], ["O", 0.674, 0.5668, 0.9066], ["Be", 0.009, 0.4103, 0.7739], ["O", 0.5043, 0.5057, 0.6435], ["N", 0.0055, 0.3357, 0.6933], ["Be", 0.8809, 0.6399, 0.8422], ["Be", 0.736, 0.2331, 0.9477], ["N", 0.6863, 0.8663, 0.9595], ["Be", 0.1662, 0.6763, 0.6613], ["N", 0.1369, 0.6657, 0.6966], ["O", 0.0097, 0.4648, 0.9636], ["O", 0.8379, 0.6481, 0.9641], ["Be", 0.1344, 0.6637, 0.736], ["O", 0.845, 0.7347, 0.8215], ["Be", 0.4346, 0.8229, 0.6629], ["O", 0.2346, 0.9608, 0.6941], ["La", 0.1979, 0.3009, 0.804], ["Be", 0.1894, 0.1828, 0.6583], ["O", 0.9791, 0.4914, 0.8001], ["Be", 0.0239, 0.1948, 0.6963], ["N", 0.922, 0.5568, 0.9141], ["Be", 0.163, 0.3313, 0.9103], ["N", 0.6832, 0.1041, 0.9224], ["Be", 0.1627, 0.036, 0.7094], ["N", 0.3264, 0.4574, 0.9024], ["Be", 0.3564, 0.2301, 0.8501], ["O", 0.1907, 0.3449, 0.6464], ["Be", 0.1466, 0.1531, 0.952], ["O", 0.3039, 0.1507, 0.9643], ["Be", 0.0947, 0.6388, 0.8118], ["La", 0.7867, 0.5571, 0.7755], ["La", 0.4731, 0.6747, 0.9296], ["O", 0.4919, 0.5045, 0.9619], ["La", 0.834, 0.0068, 0.7682], ["O", 0.1475, 0.8029, 0.6452], ["Be", 0.4202, 0.1534, 0.7922], ["O", 0.3869, 0.8503, 0.8628], ["Be", 0.2458, 0.4951, 0.7415], ["Be", 0.6474, 0.1766, 0.7529], ["La", 0.4233, 0.7229, 0.8261], ["O", 0.3435, 0.207, 0.6445], ["O", 0.8405, 0.1787, 0.966], ["Be", 0.4332, 0.6909, 0.7094], ["Be", 0.2799, 0.8566, 0.7744], ["O", 0.4728, 0.0102, 0.9657], ["Be", 0.5109, 0.3055, 0.7495], ["N", 0.8112, 0.1703, 0.8663], ["O", 0.5043, 0.9759, 0.646], ["Be", 0.3565, 0.4801, 0.8681], ["N", 0.6301, 0.4587, 0.7368], ["Be", 0.8164, 0.676, 0.6817], ["O", 0.6605, 0.6551, 0.694], ["Be", 0.644, 0.6583, 0.6562], ["Be", 0.2375, 0.0638, 0.7557], ["Be", 0.7307, 0.0238, 0.9481], ["La", 0.857, 0.9817, 0.8533], ["O", 0.6855, 0.8668, 0.8152], ["O", 0.1616, 0.1783, 0.9172], ["Be", 0.1182, 0.9023, 0.6672], ["O", 0.2544, 0.4829, 0.8419], ["Be", 0.2863, 0.8403, 0.7056], ["Be", 0.2835, 0.5042, 0.665], ["N", 0.0897, 0.4886, 0.7428], ["Be", 0.5159, 0.0431, 0.9331], ["O", 0.0492, 0.684, 0.8419], ["O", 0.0047, 0.0448, 0.8083], ["O", 0.3254, 0.6749, 0.9632], ["Be", 0.1425, 0.0814, 0.8895], ["N", 0.048, 0.012, 0.6498], ["O", 0.1412, 0.2985, 0.9655], ["O", 0.9541, 0.8208, 0.6935], ["Be", 0.9656, 0.8276, 0.7331], ["O", 0.8869, 0.0388, 0.6979], ["N", 0.3809, 0.0327, 0.9153], ["Be", 0.8374, 0.1933, 0.9019], ["La", 0.9589, 0.4191, 0.8594], ["N", 0.3092, 0.6572, 0.6482], ["O", 0.2958, 0.8088, 0.7431], ["Be", 0.8078, 0.4982, 0.6569], ["Be", 0.6722, 0.7273, 0.7274], ["O", 0.593, 0.6084, 0.7914], ["O", 0.4628, 0.3639, 0.6903], ["O", 0.9831, 0.2556, 0.78], ["Be", 0.7023, 0.73, 0.8106], ["Be", 0.932, 0.949, 0.6778], ["O", 0.088, 0.9912, 0.7402], ["Be", 0.9903, 0.4686, 0.9281], ["O", 0.3452, 0.2187, 0.7412], ["N", 0.7665, 0.29, 0.7298], ["N", 0.9994, 0.3269, 0.9151], ["Be", 0.5773, 0.4949, 0.707], ["O", 0.653, 0.3501, 0.6461], ["La", 0.45, 0.326, 0.9234], ["N", 0.6916, 0.3472, 0.9587], ["O", 0.4887, 0.2835, 0.8704], ["Be", 0.1295, 0.506, 0.704], ["Be", 0.9372, 0.357, 0.7238], ["O", 0.1973, 0.1601, 0.8588], ["N", 0.769, 0.4896, 0.8574], ["Be", 0.4892, 0.3508, 0.6569], ["Be", 0.813, 0.5125, 0.9453], ["O", 0.9921, 0.6904, 0.7403], ["Be", 0.4884, 0.8633, 0.7365], ["N", 0.5279, 0.7228, 0.7401]]}, "structure_after_r2scan": {"lattice_angstrom": [[9.228, 5.328, 0.0], [-9.228, 5.328, 0.0], [0.0, 0.0, 45.007]], "sites_fractional": [["Si", 0.9933, 0.4973, 0.6076], ["Si", 0.1628, 0.8281, 0.6082], ["Si", 0.0079, 0.9995, 0.6121], ["Si", 0.172, 0.3359, 0.6087], ["Si", 0.3294, 0.6642, 0.6093], ["Si", 0.3353, 0.171, 0.6081], ["Si", 0.5006, 0.5029, 0.6066], ["Si", 0.6634, 0.8296, 0.6096], ["Si", 0.5011, 0.9957, 0.6098], ["Si", 0.6635, 0.3341, 0.6087], ["Si", 0.8289, 0.6665, 0.6094], ["Si", 0.8342, 0.1683, 0.6094], ["C", 0.1631, 0.6632, 0.5945], ["C", 0.3332, 0.9996, 0.5967], ["C", 0.1668, 0.1672, 0.5951], ["C", 0.3333, 0.5011, 0.5943], ["C", 0.498, 0.8306, 0.5948], ["C", 0.5002, 0.3345, 0.5939], ["C", 0.6661, 0.6681, 0.5936], ["C", 0.8353, 0.9996, 0.5978], ["C", 0.6656, 0.1665, 0.596], ["C", 0.8299, 0.4994, 0.5943], ["C", 0.9989, 0.8324, 0.5954], ["C", 0.0022, 0.3338, 0.5954], ["Si", 0.1659, 0.6658, 0.5528], ["Si", 0.3333, 0.9999, 0.5536], ["Si", 0.1661, 0.1664, 0.5532], ["Si", 0.3333, 0.5005, 0.5527], ["Si", 0.4996, 0.8324, 0.5532], ["Si", 0.5003, 0.3336, 0.5524], ["Si", 0.6667, 0.6672, 0.5525], ["Si", 0.834, 0.9996, 0.5542], ["Si", 0.6663, 0.1665, 0.5534], ["Si", 0.8325, 0.5, 0.5528], ["Si", 0.9993, 0.8332, 0.5534], ["Si", 0.0007, 0.3334, 0.5531], ["C", 0.1667, 0.5, 0.5391], ["C", 0.3333, 0.8333, 0.5391], ["C", 0.1667, 1.0, 0.5391], ["C", 0.3333, 0.3333, 0.5391], ["C", 0.5, 0.6667, 0.5391], ["C", 0.5, 0.1667, 0.5391], ["C", 0.6667, 0.5, 0.5391], ["C", 0.8333, 0.8333, 0.5391], ["C", 0.6667, 1.0, 0.5391], ["C", 0.8333, 0.3333, 0.5391], ["C", 0.0, 0.6667, 0.5391], ["C", 0.0, 0.1667, 0.5391], ["Si", 0.1667, 0.5, 0.497], ["Si", 0.3333, 0.8333, 0.497], ["Si", 0.1667, 1.0, 0.497], ["Si", 0.3333, 0.3333, 0.497], ["Si", 0.5, 0.6667, 0.497], ["Si", 0.5, 0.1667, 0.497], ["Si", 0.6667, 0.5, 0.497], ["Si", 0.8333, 0.8333, 0.497], ["Si", 0.6667, 1.0, 0.497], ["Si", 0.8333, 0.3333, 0.497], ["Si", 0.0, 0.6667, 0.497], ["Si", 0.0, 0.1667, 0.497], ["C", 0.1667, 0.6667, 0.483], ["C", 0.3333, 0.0, 0.483], ["C", 0.1667, 0.1667, 0.483], ["C", 0.3333, 0.5, 0.483], ["C", 0.5, 0.8333, 0.483], ["C", 0.5, 0.3333, 0.483], ["C", 0.6667, 0.6667, 0.483], ["C", 0.8333, 0.0, 0.483], ["C", 0.6667, 0.1667, 0.483], ["C", 0.8333, 0.5, 0.483], ["C", 0.0, 0.8333, 0.483], ["C", 0.0, 0.3333, 0.483], ["Si", 0.1667, 0.6667, 0.441], ["Si", 0.3333, 0.0, 0.441], ["Si", 0.1667, 0.1667, 0.441], ["Si", 0.3333, 0.5, 0.441], ["Si", 0.5, 0.8333, 0.441], ["Si", 0.5, 0.3333, 0.441], ["Si", 0.6667, 0.6667, 0.441], ["Si", 0.8333, 0.0, 0.441], ["Si", 0.6667, 0.1667, 0.441], ["Si", 0.8333, 0.5, 0.441], ["Si", 0.0, 0.8333, 0.441], ["Si", 0.0, 0.3333, 0.441], ["C", 1.0, 0.5, 0.4272], ["C", 0.1667, 0.8333, 0.4272], ["C", 0.0, 0.0, 0.4272], ["C", 0.1667, 0.3333, 0.4272], ["C", 0.3333, 0.6667, 0.4272], ["C", 0.3333, 0.1667, 0.4272], ["C", 0.5, 0.5, 0.4272], ["C", 0.6667, 0.8333, 0.4272], ["C", 0.5, 1.0, 0.4272], ["C", 0.6667, 0.3333, 0.4272], ["C", 0.8333, 0.6667, 0.4272], ["C", 0.8333, 0.1667, 0.4272], ["Si", 1.0, 0.5, 0.3851], ["Si", 0.1667, 0.8333, 0.3851], ["Si", 0.0, 0.0, 0.3851], ["Si", 0.1667, 0.3333, 0.3851], ["Si", 0.3333, 0.6667, 0.3851], ["Si", 0.3333, 0.1667, 0.3851], ["Si", 0.5, 0.5, 0.3851], ["Si", 0.6667, 0.8333, 0.3851], ["Si", 0.5, 1.0, 0.3851], ["Si", 0.6667, 0.3333, 0.3851], ["Si", 0.8333, 0.6667, 0.3851], ["Si", 0.8333, 0.1667, 0.3851], ["C", 0.1667, 0.6667, 0.3711], ["C", 0.3333, 0.0, 0.3711], ["C", 0.1667, 0.1667, 0.3711], ["C", 0.3333, 0.5, 0.3711], ["C", 0.5, 0.8333, 0.3711], ["C", 0.5, 0.3333, 0.3711], ["C", 0.6667, 0.6667, 0.3711], ["C", 0.8333, 0.0, 0.3711], ["C", 0.6667, 0.1667, 0.3711], ["C", 0.8333, 0.5, 0.3711], ["C", 0.0, 0.8333, 0.3711], ["C", 0.0, 0.3333, 0.3711], ["H", 0.1667, 0.6667, 0.3473], ["H", 0.3333, 0.0, 0.3473], ["H", 0.1667, 0.1667, 0.3473], ["H", 0.3333, 0.5, 0.3473], ["H", 0.5, 0.8333, 0.3473], ["H", 0.5, 0.3333, 0.3473], ["H", 0.6667, 0.6667, 0.3473], ["H", 0.8333, 0.0, 0.3473], ["H", 0.6667, 0.1667, 0.3473], ["H", 0.8333, 0.5, 0.3473], ["H", 0.0, 0.8333, 0.3473], ["H", 0.0, 0.3333, 0.3473], ["Si", 0.0028, 0.4963, 1.0], ["Si", 0.1661, 0.835, 0.998], ["Si", 0.0, 0.0002, 0.0009], ["Si", 0.1659, 0.3296, 0.0019], ["Si", 0.331, 0.6683, 0.9991], ["Si", 0.3306, 0.1654, 0.0014], ["Si", 0.4989, 0.502, 0.9983], ["Si", 0.6705, 0.8391, 0.9974], ["Si", 0.4959, 0.0001, 0.0015], ["Si", 0.6702, 0.3361, 0.9971], ["Si", 0.833, 0.6623, 0.0004], ["Si", 0.8345, 0.1672, 0.0037], ["C", 0.1647, 0.6676, 0.0129], ["C", 0.3301, 0.9992, 0.0148], ["C", 0.1666, 0.1654, 0.0155], ["C", 0.3322, 0.5004, 0.0132], ["C", 0.5005, 0.8339, 0.0132], ["C", 0.5011, 0.3344, 0.0121], ["C", 0.667, 0.6682, 0.0124], ["C", 0.8345, 0.0005, 0.0146], ["C", 0.6657, 0.1676, 0.0138], ["C", 0.8354, 0.4976, 0.0137], ["C", 0.9989, 0.8321, 0.0132], ["C", 0.0016, 0.333, 0.0156], ["Si", 0.166, 0.6672, 0.0554], ["Si", 0.3321, 0.9993, 0.0563], ["Si", 0.1666, 0.1663, 0.0567], ["Si", 0.3334, 0.5002, 0.0555], ["Si", 0.5003, 0.8331, 0.0554], ["Si", 0.5008, 0.3338, 0.0551], ["Si", 0.6663, 0.6672, 0.0551], ["Si", 0.8331, 0.9992, 0.0563], ["Si", 0.6661, 0.1672, 0.056], ["Si", 0.8336, 0.4992, 0.0557], ["Si", 0.0001, 0.8329, 0.0556], ["Si", 0.0006, 0.3337, 0.0568], ["C", 0.1667, 0.5, 0.0698], ["C", 0.3333, 0.8333, 0.0698], ["C", 0.1667, 1.0, 0.0698], ["C", 0.3333, 0.3333, 0.0698], ["C", 0.5, 0.6667, 0.0698], ["C", 0.5, 0.1667, 0.0698], ["C", 0.6667, 0.5, 0.0698], ["C", 0.8333, 0.8333, 0.0698], ["C", 0.6667, 1.0, 0.0698], ["C", 0.8333, 0.3333, 0.0698], ["C", 0.0, 0.6667, 0.0698], ["C", 0.0, 0.1667, 0.0698], ["Si", 0.1667, 0.5, 0.1119], ["Si", 0.3333, 0.8333, 0.1119], ["Si", 0.1667, 1.0, 0.1119], ["Si", 0.3333, 0.3333, 0.1119], ["Si", 0.5, 0.6667, 0.1119], ["Si", 0.5, 0.1667, 0.1119], ["Si", 0.6667, 0.5, 0.1119], ["Si", 0.8333, 0.8333, 0.1119], ["Si", 0.6667, 1.0, 0.1119], ["Si", 0.8333, 0.3333, 0.1119], ["Si", 0.0, 0.6667, 0.1119], ["Si", 0.0, 0.1667, 0.1119], ["C", 0.1667, 0.6667, 0.1259], ["C", 0.3333, 0.0, 0.1259], ["C", 0.1667, 0.1667, 0.1259], ["C", 0.3333, 0.5, 0.1259], ["C", 0.5, 0.8333, 0.1259], ["C", 0.5, 0.3333, 0.1259], ["C", 0.6667, 0.6667, 0.1259], ["C", 0.8333, 0.0, 0.1259], ["C", 0.6667, 0.1667, 0.1259], ["C", 0.8333, 0.5, 0.1259], ["C", 0.0, 0.8333, 0.1259], ["C", 0.0, 0.3333, 0.1259], ["Si", 0.1667, 0.6667, 0.1678], ["Si", 0.3333, 0.0, 0.1678], ["Si", 0.1667, 0.1667, 0.1678], ["Si", 0.3333, 0.5, 0.1678], ["Si", 0.5, 0.8333, 0.1678], ["Si", 0.5, 0.3333, 0.1678], ["Si", 0.6667, 0.6667, 0.1678], ["Si", 0.8333, 0.0, 0.1678], ["Si", 0.6667, 0.1667, 0.1678], ["Si", 0.8333, 0.5, 0.1678], ["Si", 0.0, 0.8333, 0.1678], ["Si", 0.0, 0.3333, 0.1678], ["C", 1.0, 0.5, 0.1817], ["C", 0.1667, 0.8333, 0.1817], ["C", 0.0, 0.0, 0.1817], ["C", 0.1667, 0.3333, 0.1817], ["C", 0.3333, 0.6667, 0.1817], ["C", 0.3333, 0.1667, 0.1817], ["C", 0.5, 0.5, 0.1817], ["C", 0.6667, 0.8333, 0.1817], ["C", 0.5, 1.0, 0.1817], ["C", 0.6667, 0.3333, 0.1817], ["C", 0.8333, 0.6667, 0.1817], ["C", 0.8333, 0.1667, 0.1817], ["Si", 1.0, 0.5, 0.2238], ["Si", 0.1667, 0.8333, 0.2238], ["Si", 0.0, 0.0, 0.2238], ["Si", 0.1667, 0.3333, 0.2238], ["Si", 0.3333, 0.6667, 0.2238], ["Si", 0.3333, 0.1667, 0.2238], ["Si", 0.5, 0.5, 0.2238], ["Si", 0.6667, 0.8333, 0.2238], ["Si", 0.5, 1.0, 0.2238], ["Si", 0.6667, 0.3333, 0.2238], ["Si", 0.8333, 0.6667, 0.2238], ["Si", 0.8333, 0.1667, 0.2238], ["C", 0.1667, 0.6667, 0.2378], ["C", 0.3333, 0.0, 0.2378], ["C", 0.1667, 0.1667, 0.2378], ["C", 0.3333, 0.5, 0.2378], ["C", 0.5, 0.8333, 0.2378], ["C", 0.5, 0.3333, 0.2378], ["C", 0.6667, 0.6667, 0.2378], ["C", 0.8333, 0.0, 0.2378], ["C", 0.6667, 0.1667, 0.2378], ["C", 0.8333, 0.5, 0.2378], ["C", 0.0, 0.8333, 0.2378], ["C", 0.0, 0.3333, 0.2378], ["H", 0.1667, 0.6667, 0.2616], ["H", 0.3333, 0.0, 0.2616], ["H", 0.1667, 0.1667, 0.2616], ["H", 0.3333, 0.5, 0.2616], ["H", 0.5, 0.8333, 0.2616], ["H", 0.5, 0.3333, 0.2616], ["H", 0.6667, 0.6667, 0.2616], ["H", 0.8333, 0.0, 0.2616], ["H", 0.6667, 0.1667, 0.2616], ["H", 0.8333, 0.5, 0.2616], ["H", 0.0, 0.8333, 0.2616], ["H", 0.0, 0.3333, 0.2616], ["Be", 0.9569, 0.3406, 0.6603], ["O", 0.1823, 0.1852, 0.6954], ["La", 0.1802, 0.8019, 0.8994], ["O", 0.6491, 0.8034, 0.6459], ["N", 0.2934, 0.0007, 0.7829], ["O", 0.8193, 0.7882, 0.7464], ["Be", 0.4974, 0.5947, 0.7649], ["Be", 0.34, 0.2707, 0.7092], ["O", 0.836, 0.5317, 0.6923], ["Be", 0.603, 0.4387, 0.8575], ["O", 0.5723, 0.234, 0.7738], ["O", 0.0114, 0.0115, 0.9643], ["N", 0.4643, 0.8477, 0.6975], ["O", 0.6947, 0.8022, 0.8874], ["La", 0.5577, 0.0909, 0.8729], ["Be", 0.6398, 0.6428, 0.881], ["O", 0.9664, 0.4828, 0.6447], ["O", 0.3075, 0.5281, 0.7018], ["O", 0.3344, 0.47, 0.7658], ["O", 0.6221, 0.0182, 0.7486], ["Be", 0.7464, 0.4175, 0.7182], ["O", 0.388, 0.2241, 0.8174], ["Be", 0.7975, 0.5343, 0.8919], ["Be", 0.9923, 0.6572, 0.7046], ["Be", 0.0092, 0.3106, 0.9526], ["La", 0.6897, 0.0813, 0.6892], ["Be", 0.3194, 0.005, 0.9511], ["O", 0.5304, 0.544, 0.8568], ["N", 0.0435, 0.9044, 0.888], ["O", 0.8449, 0.1925, 0.6456], ["La", 0.1435, 0.9378, 0.8239], ["N", 0.8013, 0.6469, 0.6464], ["O", 0.1808, 0.8577, 0.9615], ["La", 0.8699, 0.8193, 0.9285], ["O", 0.2512, 0.7411, 0.7992], ["O", 0.6771, 0.5641, 0.9062], ["Be", 0.0206, 0.4106, 0.7728], ["O", 0.5046, 0.5049, 0.6437], ["N", 0.0119, 0.3367, 0.6927], ["Be", 0.8889, 0.64, 0.8413], ["Be", 0.7371, 0.2315, 0.948], ["N", 0.6863, 0.8642, 0.9594], ["Be", 0.1789, 0.6831, 0.6612], ["N", 0.1445, 0.6681, 0.6961], ["O", 0.0092, 0.463, 0.9637], ["O", 0.8379, 0.6458, 0.9641], ["Be", 0.1422, 0.6643, 0.7353], ["O", 0.8544, 0.7345, 0.8202], ["Be", 0.4479, 0.8212, 0.6619], ["O", 0.244, 0.9635, 0.6935], ["La", 0.2048, 0.2987, 0.8029], ["Be", 0.1938, 0.1833, 0.6581], ["O", 0.9891, 0.486, 0.7998], ["Be", 0.0296, 0.1951, 0.696], ["N", 0.9233, 0.5542, 0.9142], ["Be", 0.1647, 0.3313, 0.9107], ["N", 0.6865, 0.1042, 0.9221], ["Be", 0.1719, 0.0367, 0.7095], ["N", 0.3267, 0.4595, 0.9022], ["Be", 0.3636, 0.2272, 0.8505], ["O", 0.1935, 0.3436, 0.6461], ["Be", 0.1479, 0.1519, 0.952], ["O", 0.3048, 0.1495, 0.9642], ["Be", 0.1019, 0.6346, 0.8113], ["La", 0.7915, 0.5503, 0.7755], ["La", 0.4728, 0.677, 0.9295], ["O", 0.4922, 0.5042, 0.9619], ["La", 0.8426, 0.0055, 0.7669], ["O", 0.1535, 0.8044, 0.6448], ["Be", 0.43, 0.1523, 0.7923], ["O", 0.3915, 0.8551, 0.8614], ["Be", 0.2556, 0.4943, 0.7401], ["Be", 0.6577, 0.1785, 0.7529], ["La", 0.4298, 0.7216, 0.8253], ["O", 0.3466, 0.2063, 0.6443], ["O", 0.8407, 0.1771, 0.9661], ["Be", 0.4411, 0.6894, 0.7089], ["Be", 0.2883, 0.8549, 0.7736], ["O", 0.4754, 0.0115, 0.9656], ["Be", 0.5185, 0.3035, 0.7494], ["N", 0.8182, 0.1705, 0.866], ["O", 0.51, 0.9763, 0.6457], ["Be", 0.3603, 0.4802, 0.8677], ["N", 0.6363, 0.4583, 0.7366], ["Be", 0.8202, 0.675, 0.6817], ["O", 0.6647, 0.6541, 0.6939], ["Be", 0.6464, 0.6576, 0.6558], ["Be", 0.2474, 0.0602, 0.7552], ["Be", 0.7324, 0.0227, 0.9481], ["La", 0.8639, 0.9803, 0.853], ["O", 0.6907, 0.8633, 0.8153], ["O", 0.165, 0.1789, 0.9172], ["Be", 0.1306, 0.9077, 0.6663], ["O", 0.2598, 0.4812, 0.8413], ["Be", 0.2946, 0.8403, 0.7051], ["Be", 0.2911, 0.5041, 0.6641], ["N", 0.1011, 0.4912, 0.7419], ["Be", 0.5201, 0.0449, 0.933], ["O", 0.0554, 0.6816, 0.841], ["O", 0.0141, 0.0445, 0.808], ["O", 0.3248, 0.6715, 0.9633], ["Be", 0.1478, 0.079, 0.8901], ["N", 0.0527, 0.0115, 0.6499], ["O", 0.1419, 0.297, 0.9654], ["O", 0.9591, 0.8175, 0.694], ["Be", 0.9717, 0.8253, 0.733], ["O", 0.8928, 0.038, 0.6983], ["N", 0.3838, 0.0314, 0.9153], ["Be", 0.8422, 0.1934, 0.902], ["La", 0.9656, 0.4184, 0.8592], ["N", 0.3144, 0.6572, 0.6478], ["O", 0.3036, 0.8103, 0.7423], ["Be", 0.8124, 0.4984, 0.6564], ["Be", 0.6779, 0.7252, 0.7274], ["O", 0.5975, 0.6045, 0.7914], ["O", 0.4701, 0.3619, 0.6901], ["O", 0.9953, 0.2547, 0.7777], ["Be", 0.7096, 0.7279, 0.81], ["Be", 0.9387, 0.9473, 0.6783], ["O", 0.0968, 0.9883, 0.7402], ["Be", 0.9914, 0.4668, 0.9283], ["O", 0.3547, 0.2129, 0.7402], ["N", 0.7776, 0.2956, 0.7306], ["N", 0.0018, 0.3257, 0.9155], ["Be", 0.5836, 0.494, 0.7066], ["O", 0.6554, 0.3507, 0.6459], ["La", 0.4517, 0.327, 0.9237], ["N", 0.6911, 0.3454, 0.9585], ["O", 0.4958, 0.2855, 0.871], ["Be", 0.1373, 0.5082, 0.7034], ["Be", 0.9466, 0.3585, 0.7234], ["O", 0.2051, 0.1538, 0.8593], ["N", 0.7746, 0.4914, 0.8567], ["Be", 0.4929, 0.3501, 0.6565], ["Be", 0.8134, 0.5101, 0.9455], ["O", 0.9991, 0.6893, 0.7402], ["Be", 0.4972, 0.8623, 0.7359], ["N", 0.5333, 0.7207, 0.74]]}, "definitions": "The barrier for holes is the channel's valence edge less the insulator's, and that for electrons is the insulator's conduction edge less the channel's. By our own rule, the glass's valence edge passes over one filled level for every 20 anions, which in oxides usually puts it 0.2 to 0.7 eV under the highest, and with nitrogen can put it further. Its conduction edge passes over up to as many empty levels that are spread over fewer than ten atoms.", "run_times": ["r²SCAN and HSE06 on the channel's crystal (8 atoms): 8 s on 16 vCPUs (Intel Xeon).", "melt, quench and vibrations of the glass with PET-MAD, 6 runs (137 atoms): 2,754 to 4,425 s each on 4 vCPUs (AMD EPYC).", "r²SCAN relaxation of the glass in the DFT code, 6 runs (137 atoms): 261 to 776 s each on 16 vCPUs (Intel Xeon).", "levels of the glass in the DFT code, once with HSE06 and twice with dielectric-dependent PBE0, 6 runs (137 atoms): 295 to 473 s each on 16 vCPUs (Intel Xeon).", "melt and quench of the insulator on the channel with PET-MAD, 10 runs (306 atoms): 993 to 2,965 s each on 16 vCPUs (AMD EPYC, Intel Xeon).", "r²SCAN relaxation of the stack in the DFT code, 10 runs (402 atoms): 225 to 844 s each on 16 vCPUs (Intel Xeon)."]}